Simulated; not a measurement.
{"step": "AlHF* → AlH* + F*", "face": "γ-TiAl(110)", "about": "Part of a network of reactions for the thermal atomic layer deposition of TiAl on itself. The slab was cut from the crystal at rev-vdW-DF2's lattice (a = 2.808, c = 4.064 Å), and is 8.4 Å thick, with its lowest 57% of atoms held and Al outermost. Its indices are those of the usual four-atom cell, whose a is √2 times that one. In rev-vdW-DF2 it had the lowest surface energy, by only 1 to 3%, of 8 endings of 5 low-index faces that aren't polar, each in its smallest cell, at chemical potentials midway between those of the film's equilibria with its two neighbouring solids. In rev-vdW-DF2's tests of this slab with Cl, CO and an adatom, a finer k-mesh than the energies' moved an energy of adsorption by up to 0.02 eV (1.3%), a wider cell (where the site was the same) by 0.02 eV (1.4%), and more held layers by 0.09 eV (6.0%), where the percentages are of those energies' mean size. The film is taken to be this form of the crystal, though it may grow in another, or be amorphous. The clean slab has no moment in rev-vdW-DF2, but r²SCAN+rVV10 has a magnetic state that is 5 meV an atom lower, which isn't used.", "method": "Plane-wave PAW DFT in our DFT code. rev-vdW-DF2 made the structures and vibrations, from starts that learned potentials proposed, and r²SCAN+rVV10, optB88-vdW and RPBE are single points on those structures. optB88-vdW is close kin to rev-vdW-DF2, so their agreement shows little, and RPBE has no dispersion, so it binds large fragments too weakly. A star marks what is adsorbed. Each fragment is alone in its cell on a clean face, where a film that grows is crowded and rough. Energies are electronic, with no zero-point energy unless they say so. The slab is Al48Ti36, with its lowest 48 atoms held, in a cell of 1.37 nm² by 25 Å, with a dipole correction. Its k-mesh is 2×2 shifted for structures and 3×3 for energies, which are extrapolated from a Gaussian smearing of 0.2 eV. Each energy had a search for lower electronic states. rev-vdW-DF2's also tested for a magnet, and the other methods have spin only where it found one. Wavenumbers are with the slab held still, so by the reduced mass the stretch of a bond to one of its atoms is too low, by up to about half where that atom is much the lighter. Reactants and products are each at their lowest found, and apart, from runs that aren't among those timed here. Atoms count as bonded within 1.22 times the sum of their covalent radii plus 0.1 Å, and hollows of different stacking aren't told apart.", "search": "The learned potential PET-MAD began 18 scans and 40 guesses with the bonds half made, and refined the lowest, which it also tried at 24 other places. Another learned potential climbed from 32 copies of the lowest tops. DFT tried 3 of the lowest paths, and a lower one may exist. Moves between sites and conformers are taken to be faster than the step. One calculator jumped between all these structures, which is the likely cause of any warning on its trajectory's energy.", "known_errors": ["Against 15 barriers of small molecules on Ru, Rh, Ir and NiAl, derived from measurements (three are those of functionals that match molecular beams, one of them RPBE), the mean absolute error was 0.41 eV (46% of the mean size) in rev-vdW-DF2, 0.50 (55%) in r²SCAN+rVV10, 0.35 (39%) in optB88-vdW and 0.16 (18%) in RPBE. On average rev-vdW-DF2 put the 7 from the gas 0.56 eV (77%) too low, the 5 splittings on the surface 0.29 eV (31%) too low and the 3 recombinations 0.28 eV (22%) too high. In rev-vdW-DF2, 29 differences between them of over 0.2 eV (0.87 on average) were 58% off, and 86% had the right sign. So rev-vdW-DF2 missed our pass mark (0.2 eV and 25%, with differences under 50% off and 85% right in sign). RPBE met it. Trends between faces are barely tested. No measured case had a halogen, a precursor or a large ligand, or was on Mo or a silicide.", "In all 26 whole reactions that were checked against tabulated enthalpies (of metal halides, carbonyls and RuO₄), all four methods put the way from the gaseous precursor to the film too far uphill, by a mean 1.6 to 1.9 eV a molecule (47% to 57% of the mean size). Their spread doesn't show this error, and how it's shared among the steps is unknown.", "A random 162 steps were searched again on PET-MAD alone, about three times as hard and from another seed. In rev-vdW-DF2 its top was over 0.1 eV lower (about 14% of a typical barrier) in 24, and that much higher in 11. Only 10 of the lower ones were converged saddles that lead to the products, and those were at most 0.5 eV lower.", "As a test of the program alone, VASP made r²SCAN+rVV10 single points on the same structures for 1099 steps of smaller fragments without spin. Its barriers differed from our DFT code's by a mean 0.004 eV (0.6% of their mean size), and by at most 0.03."], "outcome": "The top is a saddle that was converged on DFT's forces, with a negative curvature along its mode. DFT relaxations from its two sides gave the structures before and after it. Those could stop at 0.05 eV/Å, so either may be a shelf and no true minimum.", "top_above_the_reactants_eV": {"rev-vdW-DF2": 0.47, "r²SCAN+rVV10": 0.56, "optB88-vdW": 0.48, "RPBE": 0.46, "range": "0.10 eV, 20% of their mean size (0.09 eV without RPBE)"}, "reaction_energy_eV": {"rev-vdW-DF2": 0.28, "r²SCAN+rVV10": 0.33, "optB88-vdW": 0.29, "RPBE": 0.33, "range": "0.05 eV, 16% of their mean size (0.05 eV without RPBE)", "signs": "agree"}, "rates": {"about": "By transition-state theory, at kT/h over the highest in free energy of the top and the two sides, with no tunnelling, diffusion or count of equivalent paths. Where two fragments meet, a constant is per site, and is to be multiplied by both coverages. The adsorbate's atoms vibrate harmonically on a rigid slab, with imaginary modes and those under 50 cm⁻¹ raised to that, which understates the entropy of what is loosely bound.", "°C": [200, 300, 400], "forward": {"rev-vdW-DF2_zero_point_change_to_the_top_eV": -0.03, "rev-vdW-DF2_prefactor_over_the_top_at_300_°C_per_s": "8.2e+12", "log10_rate_constant_per_s": {"rev-vdW-DF2": [8.1, 9.0, 9.6], "r²SCAN+rVV10": [7.1, 8.2, 8.9], "optB88-vdW": [8.1, 8.9, 9.6], "RPBE": [8.3, 9.1, 9.7], "range": [1.2, 0.9, 0.8], "range_without_RPBE": [1.0, 0.8, 0.7]}}, "backward": {"rev-vdW-DF2_zero_point_change_to_the_top_eV": -0.01, "rev-vdW-DF2_prefactor_over_the_top_at_300_°C_per_s": "4.6e+12", "log10_rate_constant_per_s": {"rev-vdW-DF2": [10.6, 11.0, 11.2], "r²SCAN+rVV10": [10.2, 10.6, 11.0], "optB88-vdW": [10.7, 11.0, 11.3], "RPBE": [11.3, 11.6, 11.7], "range": [1.1, 1.0, 0.7], "range_without_RPBE": [0.5, 0.4, 0.3]}}}, "in_rev-vdW-DF2": {"apart": {"AlHF*": "Al to 4 Al and 1 Ti; F to 1 Al", "AlH*": "Al to 4 Al and 1 Ti", "F*": "F to 2 Al"}, "along_the_path": {"before": {"eV_against_the_top_on_the_structures_mesh": -0.46, "parting_Al1–F2_Å": 1.88, "bonded": "Al to 4 Al and 1 Ti; F to 1 Al"}, "top": {"eV_against_the_top_on_the_structures_mesh": 0.0, "parting_Al1–F2_Å": 3.35, "bonded": "Al to 4 Al and 1 Ti; F to 1 Al"}, "after": {"eV_against_the_top_on_the_structures_mesh": -0.18, "parting_Al1–F2_Å": 3.74, "bonded": "Al to 4 Al and 1 Ti; F to 2 Al"}}, "at_the_top": {"bonds_to_the_slab_Å": {"Al1–Ti(s)": [2.58], "Al1–Al(s)": [2.72, 2.76, 2.93, 2.97], "F2–Al(s)": [1.75]}, "own_bonds_Å": {"Al1–H3": 1.59}, "bader_charge_e": -1.12, "bader_charges_e": {"Al1": 0.49, "F2": -0.93, "H3": -0.68}, "work_function_eV": {"clean": 4.29, "with_it": 4.61}, "d_band_centre_of_the_bonded_atoms_when_clean_eV": 1.13, "largest_move_of_a_slab_atom_Å": 0.21, "wavenumbers_cm-1": "103i 91 98 201 269 377 399 484 1853", "structure_Å": "Al1 0.00 0.00 1.21; F2 -2.10 -2.58 1.62; H3 0.01 0.09 2.80; Ti(s) -0.07 -0.31 -1.35; Al(s) 2.07 -1.69 -0.01; Al(s) -2.21 -1.67 0.14; Al(s) 2.17 1.10 -0.01; Al(s) -2.22 1.11 -0.01"}}, "run_times": ["a search for a fragment's poses with the learned potential PET-MAD (87 atoms): 187 s on 16 vCPUs (AMD EPYC).", "a search for a step's saddles with the learned potential PET-MAD (87 atoms): 912 s on 16 vCPUs (Intel Xeon).", "rev-vdW-DF2 search for a saddle and its ends in our DFT code, with the learned potential PET-MAD choosing the steps, 2 runs (87 atoms): 379 to 1,767 s each on 16 vCPUs (AMD EPYC, Intel Xeon).", "rev-vdW-DF2 relaxation of a slab in our DFT code (84 atoms): 24 s on 16 vCPUs (AMD EPYC).", "rev-vdW-DF2 single point on a slab in our DFT code, with a search for lower electronic states, 3 runs (84 to 87 atoms): 22 to 260 s each on 16 vCPUs (AMD EPYC).", "r²SCAN+rVV10 single point on a slab in our DFT code, with a search for lower electronic states, 2 runs (84 to 87 atoms): 85 to 229 s each on 16 vCPUs (AMD EPYC, Intel Xeon).", "optB88-vdW single point on a slab in our DFT code, with a search for lower electronic states, 2 runs (84 to 87 atoms): 35 to 55 s each on 16 vCPUs (AMD EPYC).", "RPBE single point on a slab in our DFT code, with a search for lower electronic states, 2 runs (84 to 87 atoms): 26 to 67 s each on 16 vCPUs (AMD EPYC, Intel Xeon).", "searches for saddles and their ends with a learned potential, and not DFT (87 atoms): 32 s on one shared H100.", "rev-vdW-DF2 force constants of an adsorbate by finite differences in our DFT code (87 atoms): 257 s on 16 vCPUs (AMD EPYC)."]}